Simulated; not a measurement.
{"formula": "Pt7ZnBi2P2", "space_group": "I4/mmm", "property": "plasma frequency and Fermi velocity", "method": {"name": "r²SCAN", "program": "The DFT code and BoltzTraP2 26.3.1", "known_error": "In our tests on 28 metals, its plasma frequencies missed the measured ones by 13% in the median and were mostly too high, most of all in the magnets Fe and FeSn, at 1.7 and 2.6 times the measured."}, "notes": ["BoltzTraP2 interpolated the bands from 4305 irreducible k-points. The sums over the Fermi surface are at 300 K, without spin–orbit coupling. The plasma frequency is Drude's, unscreened. All electrons are taken to have one mean free path λ, which isn't calculated. Correlations that make electrons heavier are left out."], "structure": {"cell": {"a": 3.925, "c": 29.091}, "sites": [["Pt", "2a", 0, 0, 0], ["Pt", "4e", 0, 0, 0.1923], ["Pt", "8g", 0, 0.5, 0.0694], ["Zn", "2b", 0, 0, 0.5], ["Bi", "4e", 0, 0, 0.2905], ["P", "4e", 0, 0, 0.1135]], "relaxed_in": "r²SCAN", "starting_structure": "a calculated one from the Alexandria database"}, "values": {"plasma_frequency_eV": 4.32, "rms_fermi_velocity_1e5_m_per_s": 4.96, "resistivity_times_mean_free_path_1e-16_ohm_m2": 15.2, "lowest_plasma_frequency_eV": 3.16, "highest_plasma_frequency_eV": 4.79, "resistivity_times_mean_free_path_along_best_axis_1e-16_ohm_m2": 12.7, "resistivity_times_mean_free_path_along_worst_axis_1e-16_ohm_m2": 24.9}, "ground_state": {"method": "r²SCAN", "program": "dft", "energy_above_hull_meV_per_atom": 0, "magnetic_order": "none"}, "notes_on_the_results": {"notes": ["The plasma frequency is 4.79 eV in the ab plane and 3.16 along c, with a root mean square of 4.32. On their own k-mesh, these sums have 0.54 states per eV and atom at the Fermi level.", "The resistivity times λ is 12.7 × 10⁻¹⁶ Ω m² in the ab plane and 24.9 along c, with a harmonic mean of 15.2."]}, "run_times": {"this_property": ["r²SCAN single point with band energies (12 atoms, 200 k-points, bands at 45 k-points): 21 s on 4 vCPUs (AMD EPYC).", "r²SCAN single point with band energies, 15 runs (12 atoms, 200 k-points): from 11 s (bands at 119 k-points) to 35 s (bands at 861 k-points) on 16 vCPUs (AMD EPYC), summing to 7.2 min.", "BoltzTraP2, band interpolation and Boltzmann transport, 5 runs (12 atoms, 10 bands): from 6 s (45 irreducible k-points) to 31 s (1,596 irreducible k-points) on 4 vCPUs (AMD EPYC), summing to 62 s.", "BoltzTraP2, band interpolation and Boltzmann transport (12 atoms, 10 bands, 4,305 irreducible k-points): 3.2 min on 32 vCPUs (AMD EPYC).", "Together these used 3.7 vCPU-hours."]}}